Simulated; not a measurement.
{"subject": "Diffusion of one N adatom on monolayer 1T-SnS₂", "series": ["Adatoms on monolayer 1T-SnS₂, in which the adatom changes", "N adatoms on free-standing monolayers, in which the monolayer changes"], "substrate": "The cell has Sn₁₆S₃₂ and one adatom, in 14.62 × 14.62 Å at 60°, and is 18.4 Å high. The sheet is free-standing, with no atom held, and its unstrained r²SCAN+rVV10 lattice constant is 3.655 Å. The clean slab was relaxed in each semilocal method, also from one random shake, which found nothing lower by over 0.02 eV.", "method": {"r²SCAN+rVV10": "Plane-wave PAW in the DFT code, with a cutoff of 510 eV (the middle of a smooth one), 2 × 2 k-points centred on Γ, Gaussian smearing of 0.01 eV extrapolated to zero, and a dipole correction. Spin is collinear, with a free moment. Each site and saddle is converged to 0.03 eV/Å on DFT's own forces, and each saddle's DFT curvature along its path is negative or nearly zero, unless a doubt says otherwise. Forces had an SCF tolerance of 1e-6 eV an atom, which is looser than the default. Each energy had the default, and the program's search for lower electronic states.", "rev-vdW-DF2": "Converged in the same way at its own lattice constant (+0.8%), with a cutoff of 510 eV. Its points began at r²SCAN+rVV10's, and it had no search of its own for other sites or paths.", "PBEsol": "Converged in the same way at its own lattice constant (-0.3%), with a cutoff of 510 eV. Its points began at r²SCAN+rVV10's, and it had no search of its own for other sites or paths.", "HSE06+D3(BJ)": "Single points on r²SCAN+rVV10's structures, at 510 eV, with the search for lower electronic states. D3 has its published weights, under which its coefficients can jump along a path, so the barriers are HSE06's without it. Only each route's highest saddle was repeated.", "search": "The learned potential PET-MAD-S v1.6.0 and then PET-OMat-S v1.0.0, corrected to this case's 47 r²SCAN+rVV10 points, proposed the structures. From 8 unlike places it found 4 sites and traced 5 paths between sites. Exchange with the surface's atoms isn't covered. Every energy here is DFT's, but which sites a saddle joins, and the stability of each point in other directions, rest on that corrected potential.", "left_out": "The energies have no zero-point or thermal part, and no spin–orbit coupling. The cell is neutral, and the surface has no defects but those named."}, "known_errors": ["Against 87 measured barriers on flat faces, mostly of metals, r²SCAN+rVV10's median error is 26% (0.08 eV), more often too high than too low, which misses our mark of 20%. Between cases that share an adatom or a substrate and differ by over 0.1 eV, it has the right order in 169 of 186 pairs, with a mean error of 47% of the mean difference. The measurements have errors too, and those of different laboratories sometimes differ severalfold. Only 9 of them aren't on metals (Ge(001), Si(001), TiO2(110), graphene), and there the median error is 31% (0.09 eV), or 26% in PBEsol.", "Against 26 measured adsorption energies of metal atoms, nearly all on metals, r²SCAN+rVV10's median error is 26% (0.53 eV; always guessing the measured median gives 15%), and it binds too strongly in 21. That misses our mark of 10%.", "A harder search from other starts, begun on another potential, was made for 10 random cases of this sort. It changed 1 of 8 barriers by over 0.03 eV (+0.03 eV), and 1 more had a value in only one of the searches. Rearranged structures are only met by chance, and it met one over 0.1 eV below the usual search's lowest in none of those cases. In one its lowest site was 0.4 eV (15%) higher.", "In 5 random cases on sheets, a wider cell changed barriers by a mean of 0.01 eV (2% of their mean size) and at most 0.02 eV, and adsorption energies by a mean of 0.03 eV (1% of their mean size) and at most 0.08 eV. In 1 case the larger cell gave no barrier."], "meanings": "An adsorption energy is from the clean slab and the free atom, and is negative where the atom binds. A barrier for hopping is the highest saddle on the lowest route that was found from the adatom's lowest site to a copy of it, less that site's energy. A structure counts as rearranged, and not as a site, if an atom of the slab has left its place, or if the adatom lies over 2 Å below where it would touch the slab from above (by covalent radii).", "doubts": ["Some of these results are doubtful; see the notes after them."], "energies_eV": {"barrier for hopping, in the easiest direction": {"r²SCAN+rVV10": 1.107, "rev-vdW-DF2": 0.987, "PBEsol": 1.055, "HSE06": 1.171}, "adsorption energy": {"r²SCAN+rVV10": -2.056, "rev-vdW-DF2": -2.615, "PBEsol": -2.904, "HSE06+D3(BJ)": -2.017}, "adsorption energy in the rearranged structure": {"r²SCAN+rVV10": -2.46}}, "agreement_between_methods": ["The barrier for hopping spans 0.184 eV among these 4 methods, or 17% of their mean size.", "The adsorption energy spans 0.887 eV among these 4 methods, or 37% of their mean size.", "They agree on the sign of each energy that more than one of them gives."], "routes_in_r²SCAN+rVV10": {"barrier for hopping, in the easiest direction": "Routes of this height span the whole plane. On the corrected potential one of them has 2 moves, of 1.8 and 1.9 Å, and advances by (1.8, -3.2) Å."}, "sites_and_saddles_in_r²SCAN+rVV10": {"lowest site": {"place": "a bond's middle", "nearest_neighbours_A": "1 S at 1.58, 1 Sn at 2.11", "height_over_the_clean_slab's_outermost_atom_A": 0.48, "most_displaced_atom_of_the_slab": "S, by 0.63 Å", "adatom's_Bader_charge_e": -1.21, "adatom's_Hirshfeld_moment_muB": 0.5, "cell's_moment_muB": 1.0, "highest_filled_and_lowest_empty_level_at_the_sampled_k_points_from_the_vacuum_eV": {"r²SCAN+rVV10": [-6.45, -5.68], "HSE06+D3(BJ)": [-6.76, -5.41]}, "atoms_around_the_adatom_A": "N 0.00 0.00 0.00; S 1.37 0.78 -0.16; Sn -1.08 -0.63 -1.70; S -2.96 0.52 -0.39; S -1.03 -2.83 -0.39; Sn 2.80 -0.52 -2.01; Sn 0.95 2.68 -2.02; S -0.90 1.47 -3.23; S 0.83 -1.52 -3.23; S -0.89 3.67 -0.47; S 2.74 -2.62 -0.46"}, "saddle of the hop": {"energy_over_the_lowest_site_eV": 1.107, "place": "a bond's middle", "nearest_neighbours_A": "1 S at 1.54", "height_over_the_clean_slab's_outermost_atom_A": 1.26, "most_displaced_atom_of_the_slab": "S, by 0.32 Å", "adatom's_Bader_charge_e": -1.03, "adatom's_Hirshfeld_moment_muB": 0.68, "cell's_moment_muB": 1.0, "highest_filled_and_lowest_empty_level_at_the_sampled_k_points_from_the_vacuum_eV": {"r²SCAN+rVV10": [-5.95, -5.39], "HSE06+D3(BJ)": [-6.08, -5.2]}, "adatom's_rough_share_of_the_motion_along_the_path": 0.39, "atoms_around_the_adatom_A": "N 0.00 0.00 0.00; S 0.98 0.56 -1.04; S -2.82 0.39 -1.37; S -1.07 -2.64 -1.37; Sn -1.18 -0.68 -3.01; Sn 0.75 2.63 -2.67; Sn 2.65 -0.67 -2.67; S -1.14 3.62 -1.23; S 2.57 -2.80 -1.23"}, "rearranged structure": {"energy_over_the_lowest_site_eV": -0.403, "place": "beneath the surface", "nearest_neighbours_A": "1 S at 1.61, 2 Sn at 2.18", "height_over_the_clean_slab's_outermost_atom_A": -0.43, "most_displaced_atom_of_the_slab": "S, by 0.86 Å", "adatom's_Bader_charge_e": -1.36, "adatom's_Hirshfeld_moment_muB": 0.43, "cell's_moment_muB": 1.0, "highest_filled_and_lowest_empty_level_at_the_sampled_k_points_from_the_vacuum_eV": {"r²SCAN+rVV10": [-6.12, -5.66]}, "atoms_around_the_adatom_A": "N 0.00 0.00 0.00; S 1.04 -0.60 1.07; Sn 0.42 1.82 -1.11; Sn -1.37 -1.28 -1.11; S -1.40 0.80 -2.63; Sn 2.54 -1.46 -1.01; S -1.38 2.89 0.38; S -3.19 -0.26 0.38; S 2.34 0.66 -2.39; S 0.60 -2.36 -2.39; S 2.29 2.80 0.43; S -1.28 -3.39 0.43; Sn -3.18 1.83 -1.12"}}, "clean_surface": {"band_edges_on_a_Γ_centred_3x3_mesh_from_the_vacuum_eV": {"r²SCAN+rVV10": [-7.12, -5.16], "HSE06+D3(BJ)": [-7.41, -4.94]}, "the_same_at_the_k_points_of_the_adatom's_runs,_which_can_miss_the_edges": {"r²SCAN+rVV10": [-7.12, -5.16], "HSE06+D3(BJ)": [-7.41, -4.94]}}, "free_atom": {"moment_muB": {"r²SCAN+rVV10": 3.0, "rev-vdW-DF2": 3.0, "PBEsol": 3.0, "HSE06+D3(BJ)": 3.0}}, "notes_on_the_results": {"doubts": ["The search in r²SCAN+rVV10 ended with a site or path that DFT hadn't converged and that might change a barrier.", "In r²SCAN+rVV10 the routes are those of an earlier round of the search. The last round's corrected potential lost one of them, or put its site or top at a point that DFT hadn't converged, within 0.1 eV.", "The search met a structure in which the atom has gone beneath the surface, or displaced or reacted with its atoms, and which is 0.40 eV lower in r²SCAN+rVV10. So any barriers are those of a metastable adatom, and the barrier to that structure, which wasn't calculated, may be lower.", "In r²SCAN+rVV10 a path between sites that is lower than the hop leads down into a rearranged structure, on the corrected potential. It wasn't counted as a hop, so the atom may well sink or react before it hops, and no rates are given."]}, "run_times": ["r²SCAN+rVV10 scan of a sheet's lattice constant in the DFT code (3 atoms): 14 s on 8 vCPUs (AMD EPYC).", "r²SCAN+rVV10 relaxation of a clean slab (48 atoms): 58 s on 16 vCPUs (AMD EPYC).", "search for sites and paths on the learned potential PET-MAD-S v1.6.0 (49 atoms): 172 s on 8 vCPUs (AMD EPYC).", "r²SCAN+rVV10 single points that steer the search in the DFT code, 10 runs (49 atoms): 97 to 532 s each on 16 vCPUs (AMD EPYC, AMD EPYC 9755, Intel Xeon).", "search for sites and paths on the learned potential PET-OMat-S v1.0.0, corrected to the DFT points so far, 4 runs (49 atoms): 227 to 1,907 s each on 8 vCPUs (AMD EPYC).", "r²SCAN+rVV10 points that settle a minimum, and its search for lower states, in the DFT code, 2 runs (49 atoms): 238 to 399 s each on 16 vCPUs (AMD EPYC, Intel Xeon).", "r²SCAN+rVV10 points that settle a saddle, and its search for lower states, in the DFT code, 3 runs (49 atoms): 225 to 953 s each on 16 vCPUs (AMD EPYC, Intel Xeon).", "r²SCAN+rVV10 single point of a clean slab, with the search for lower states, in the DFT code (48 atoms): 57 s on 16 vCPUs (AMD EPYC).", "r²SCAN+rVV10 states of a free atom in the DFT code (1 atoms): 41 s on 8 vCPUs (AMD EPYC).", "r²SCAN+rVV10 single point of a clean slab, for its band edges, in the DFT code (48 atoms): 8 s on one H200.", "rev-vdW-DF2 scan of a sheet's lattice constant in the DFT code (3 atoms): 21 s on 8 vCPUs (AMD EPYC).", "rev-vdW-DF2 relaxation of a clean slab, 2 runs (48 atoms): 14 to 67 s each on 16 vCPUs (AMD EPYC).", "rev-vdW-DF2 single point of a clean slab, with the search for lower states, in the DFT code (48 atoms): 74 s on 16 vCPUs (Intel Xeon).", "rev-vdW-DF2 states of a free atom in the DFT code (1 atoms): 34 s on 8 vCPUs (AMD EPYC).", "rev-vdW-DF2 points that settle a minimum, and its search for lower states, in the DFT code (49 atoms): 268 s on 16 vCPUs (Intel Xeon).", "rev-vdW-DF2 points that settle a saddle, and its search for lower states, in the DFT code (49 atoms): 269 s on 16 vCPUs (Intel Xeon).", "PBEsol scan of a sheet's lattice constant in the DFT code (3 atoms): 15 s on 8 vCPUs (AMD EPYC).", "PBEsol relaxation of a clean slab, 2 runs (48 atoms): 8 to 37 s each on 16 vCPUs (AMD EPYC).", "PBEsol single point of a clean slab, with the search for lower states, in the DFT code (48 atoms): 156 s on 16 vCPUs (Intel Xeon).", "PBEsol states of a free atom in the DFT code (1 atoms): 15 s on 8 vCPUs (AMD EPYC).", "PBEsol points that settle a minimum, and its search for lower states, in the DFT code (49 atoms): 268 s on 16 vCPUs (Intel Xeon).", "PBEsol points that settle a saddle, and its search for lower states, in the DFT code (49 atoms): 165 s on 16 vCPUs (Intel Xeon).", "HSE06+D3(BJ) single point of a clean slab, with the search for lower states, in the DFT code (48 atoms): 39 s on one H100.", "HSE06+D3(BJ) states of a free atom in the DFT code (1 atoms): 25 s on 8 vCPUs (AMD EPYC).", "HSE06+D3(BJ) single point of a clean slab, for its band edges, in the DFT code (48 atoms): 8 s on one H200.", "HSE06+D3(BJ) single points, with the search for lower states, in the DFT code (49 atoms): 615 s on 32 vCPUs (AMD EPYC)."]}